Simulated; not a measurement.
{"formula": "Sb2TeS5", "space_group": "Cmcm", "property": "Mössbauer parameters", "of": {"nucleus": "121Sb"}, "method": {"name": "r²SCAN+rVV10", "program": "dft", "known_error": "In our tests its isomer shifts missed 16 measured ones by 0.5 mm/s on average, and its quadrupole couplings missed 83 measured ones of various elements, three of them Sb's, by 10% in the median."}, "notes": ["The parameters are for atoms at rest. Velocities are for the γ ray of 37.13 keV. The coupling is eQVzz, for the ground level's tabulated quadrupole moment Q of −543 mb (Stone, IAEA, INDC(NDS)-0833, 2021).", "The isomer shift is against InSb, from the density at the nucleus by a straight line that is fitted to the measured shifts of 16 sites. In our tests that line put InSb itself at +0.47 mm/s, and not at zero. How well it ranks similar crystals hasn't been tested.", "Spin–orbit coupling is left out, which can move the gradients at and beside Sb and Te. In our tests it moved some heavy elements' by next to nothing, and Bi's in Bi₂Se₃ by over half.", "The remaining notes are on the crystal's structure and ground state.", "The ground state's two gaps alone don't show whether spin–orbit coupling has inverted the bands.", "Without spin–orbit coupling, a narrow gap in r²SCAN+rVV10 of a compound of Sb, Te, Hg or Tl can be too wide as well as too narrow."], "values": {"sites": {"Sb": {"isomer_shift_mm_per_s": -6.42, "quadrupole_coupling_mm_per_s": 8.26, "Vzz_1e21_V_per_m2": -18.8, "asymmetry": 0.41, "Vzz_axis": "at 13° to its shortest bond (to S)"}}}, "structure": {"cell": {"a": 5.376, "b": 14.383, "c": 12.362}, "sites": [["Sb", "8f", 0, 0.1677, 0.0648], ["Te", "4c", 0, 0.8305, 0.25], ["S", "4c", 0, 0.289, 0.25], ["S", "8f", 0, 0.0589, 0.609], ["S", "8f", 0, 0.3082, 0.5488]], "relaxed_in": "r²SCAN+rVV10", "starting_structure": "a calculated one from the Alexandria database"}, "ground_state": {"method": "r²SCAN+rVV10", "program": "dft", "energy_above_hull_meV_per_atom": 120, "magnetic_order": "none"}, "notes_on_the_results": {"notes": ["By Löwdin's projections, Sb's valence shell holds 1.86 s and 2.32 p electrons, of which the p orbital along the axis of Vzz holds 0.84 electrons, and the two across it 0.74 each on average. These counts move charge from anions to cations, so they compare only between sites with like neighbours, and to about 0.03 electron. In our tests an imbalance of under 0.2 electron followed the gradient poorly. In a few test crystals an s electron was worth about −19 mm/s of shift, and a p electron +1."]}, "run_times": {"this_property": ["r²SCAN+rVV10 single point with electric field gradients (16 atoms, 80 k-points): 10 s on 16 vCPUs (AMD EPYC).", "r²SCAN+rVV10 single point (16 atoms, 80 k-points): 12 s on 16 vCPUs (AMD EPYC).", "Together these used 5.9 vCPU-minutes."]}}